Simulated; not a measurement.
{"subject": "A step of wet etching: the Hf–O bond of Hf(OH)₃–OY(OH)₂(H₂O), attacked in water by F⁻, with 3 further water molecules", "context": "The cluster is a free molecule that stands for one site of doped or mixed HfO₂, with no lattice to hold it. A metal starts with at most four neighbours here, fewer than it has in many solids, and so may react far more easily than its film. Its levels include its uptake of water, which is taken to be fast, so they aren't like for like with a nonmetal's. It can take up only the case's own few waters, which it shares with any second metal, so it may still have too few. The etchant is met in ammonium fluoride and buffered HF. Clusters and etchants are crossed systematically, so this needn't be a workable etch, and one step's rate isn't a film's etch rate.", "cluster_smiles": "[OH][Y]([OH])(<-[OH2])[O:2][Hf:1]([OH])([OH])[OH]", "etchant_smiles": "[F-:3]", "numbered_atoms": "1 is the centre, 2 leaves it, and 3 or an atom like it attacks. Protons on N, O, S and halogens are free to move, so the names are of the starting forms.", "total_charge": -1, "method": {"search": "A learned potential (OrbMol-v2), with a correction for the solvent that we fitted to DFT, searched at random for the complexes, intermediates and saddles, with protons passing directly or by way of the other molecules. It kept only paths on which the named etchant breaks the named bond, though a water may bind the centre too, and which leave the cluster's other bonds whole. So an attack by another of the molecules, on another bond or on a capping group may be faster. It also left out structures with a further bridge to a metal, which can be much lower. Most of that search ran on a quicker network that we taught to copy the potential, which then refined the lowest. A second search tried more of the waters on each metal, and other ways of sharing them and their protons, at the minima and saddles of the likelier paths, and a third did so again at those that then seemed to decide the barrier. DFT converged those that seemed clearly lower, and ωB97M-V chose among them. B3LYP-D4 binds each of a metal's ligands about 10 kJ/mol more weakly than ωB97M-V. That, and its liking for H₃O⁺, were then allowed for in choosing those forms, the paths and the side wells. All structures are closed shells, so no path by way of radicals, or of the solid's own electrons and holes, was searched.", "structures_and_vibrations": "B3LYP-D4 in PySCF, in a C-PCM continuum of water with SMD's radii (but at least 2 Å for metals), then converged the lowest candidates, followed each saddle downhill to both its ends by relaxations in short steps, and gave the vibrations, by differences of its forces. Its basis is def2-SVP on H to F, and def2-TZVP on heavier atoms without the main groups' f functions, with diffuse functions on N, chalcogens and halogens. Every structure, vibration and energy here is from DFT or beyond. ", "energies": "Final energies are single points by PySCF, in the def2-TZVPD basis with density fitting, in SMD's continuum of water at 25 °C, with SMD18's radii for Br and I and at least 2 Å for each metal. Elements past Kr have def2's scalar-relativistic core potentials, and there is no other relativity, no spin–orbit coupling and no counterpoise correction. The second continuum is C-PCM, with 1.2 times the van der Waals radii (1.32 Å for H, and at least 2.4 Å for metals) and no surface tensions. The values in a vacuum are on the same structures. There most ions with two or more negative charges don't bind their last electrons, which only the basis holds in. CCSD(T) is a composite estimate of its basis limit in a vacuum, with ωB97M-V's solvation energy added: Hartree–Fock in quadruple zeta, MP2's correlation extrapolated from triple and quadruple zeta (both by PySCF), and Psi4's DLPNO-CCSD(T) less its local MP2 in triple zeta, with its normal cut-offs, but for a tight one on pairs and looser ones on triples. The bases are jun-cc-pV(n+d)Z for H, B to F and Al to Cl, cc-pwCVnZ for the d block, and aug-cc-pwCVnZ less its highest diffuse shell for the heavier p block, with core potentials from Cu on. The d block's outer cores and the heavier p block's d shells are correlated, and other cores are frozen. On 14 small reactions of ours, the local approximation was 0.014 eV (0.6% of their mean size) from canonical CCSD(T) on average, and at most 0.04 eV (3%), and bound every complex a little too weakly.", "charges_and_bond_orders": "Charges, Wiberg's bond orders (both in intrinsic atomic orbitals) and frontier levels are ωB97M-V's in SMD. Atoms are numbered by their lines in that point's own structure, and angles are in degrees.", "free_energies": "A free energy adds to each method's energy the zero-point and thermal terms of a rigid rotor and harmonic oscillator, with Grimme's free-rotor entropy for soft modes, at 1 mol/L. Each state is the lowest arrangement that was found for it, with no symmetry number or entropy of conformers, so values are for one bond. Changes of conformer and of hydrogen bonds, the moves of protons away from an intermediate's centre or within the reactants' and products' complexes, and a metal's uptake of water are all taken to be fast.", "barriers_and_rates": "The barrier is the largest rise in free energy along the path, from the separate reactants, their complex, or any intermediate that is reached before that rise's top. B3LYP-D4, with estimated thermal terms, judges which minima off the path are so reached. But where such a minimum seemed deep enough to raise the barrier, and its way in lay within about 30 kJ/mol of that top, ωB97M-V at 25 °C settles it for all methods. Every method's barrier is along the path that is lowest by ωB97M-V, which needn't be its own lowest. Rates are Eyring's, with no tunnelling or recrossing. The continuum is that of pure water at 25 °C at every temperature, which is a rough stand-in for a hot or concentrated bath, and its own entropy is counted in the energy. Bringing molecules together costs a gas's entropy here, so a barrier from the separate reactants probably grows too fast with temperature, by roughly 15 kJ/mol in 100 K, and these rates give no reliable activation energy."}, "known_errors": "These calculations missed their check against measurements, in every method. On 31 measured rates of molecules in water, ωB97M-V's barriers are 13 kJ/mol (17%) off on average, which is over a hundredfold in rate. It orders 49 of 53 clearly different pairs of molecules' rates rightly, but its differences are about as far off as the measured ones are large. Against 19 etch rates of Si, Ge and their compounds, each taken as one site's barrier, it's 27 kJ/mol (30%) off, and orders only 16 of 21 clear pairs rightly, so it doesn't predict selectivities. Its 22 activation energies are 30 kJ/mol (51%) too low on average. No molecule tested an oxidation, fluoride's attack on Si, or any bond of Si or Ge but Si–O, and nothing tested HfO₂, ZrO₂, a low-k film or any III–V compound but AlN. For metals, ωB97M-V's barriers are 15 kJ/mol (29%) too low on average for eight exchanges on dissolved Al and Ga. Against nine etch rates of metals' oxides they are 44 (54%) too low, and order only 8 of 14 clear pairs rightly. In our own tests, three new searches in place of the one, with an earlier and less thorough way of following them up, moved 102 barriers by 4 kJ/mol (6%) on average, 13 of them by over 10, and by at most 26. Converging and vibrating the structures again in a triple-zeta basis on every atom moved 21 smaller cases' barriers by 1.2 kJ/mol (1.4%) on average, and by at most 4. The forces leave out the grid's response. Adding it, on a finer grid, moved 34 structures' free energies by 0.3 kJ/mol on average (0.4% of a typical barrier), and by at most 3.", "separate_reactants": {"about": "The zero of every level is the cluster alone at 1 mol/L, and the etchant together with its waters at 1 mol/L, each in the continuum. Its metal has taken up no more water there, so the other levels include any that it then binds.", "cluster": {"centre": "Hf6", "centre's_charge": 1.82, "centre's_neighbours": [{"atoms": "Hf6–O5", "group": "O(Y), which leaves", "length_ang": 1.913, "bond_order": 1.13, "charge": -0.88, "hydrogen_bonds_accepted": 0}, {"atoms": "Hf6–O7", "group": "OH", "length_ang": 2.011, "bond_order": 0.83, "charge": -0.89, "hydrogen_bonds_accepted": 0, "angle_from_the_leaving_atom": 111}, {"atoms": "Hf6–O8", "group": "OH", "length_ang": 2.039, "bond_order": 0.72, "charge": -0.85, "hydrogen_bonds_accepted": 1, "angle_from_the_leaving_atom": 103}, {"atoms": "Hf6–O9", "group": "OH", "length_ang": 2.008, "bond_order": 0.83, "charge": -0.89, "hydrogen_bonds_accepted": 0, "angle_from_the_leaving_atom": 112}], "highest_filled_eV": -10.388, "lowest_empty_eV": 0.471}, "etchant_with_its_waters": {"molecules": "F⁻ + 3 H₂O", "highest_filled_eV": -11.043, "imaginary_modes_counted_as_real_per_cm": ["44i"]}}, "mechanism": "binding first: the metal takes a new group, beside its waters or in place of one, and the bond breaks afterwards", "lowest_path_found": [{"point": "the reactants' complex", "molecules": "HfYH₁₃O₁₀ + F⁻", "free_energy_at_25_C_kJ_per_mol": {"ωB97M-V": -87.3, "PBE0-D3(BJ)": -65.9, "r²SCAN-D4": -85.4, "LC-ωPBE-D3(BJ)": -80.0, "ωB97M-V in C-PCM": -132.5}, "energy_without_thermal_terms_by_ωB97M-V_kJ_per_mol": -174.2, "centre": "Hf6", "centre's_charge": 1.69, "centre's_neighbours": [{"atoms": "Hf6–O5", "group": "OH(Y), which leaves", "length_ang": 2.196, "bond_order": 0.45, "charge": -0.84, "hydrogen_bonds_accepted": 0}, {"atoms": "Hf6–O4", "group": "OH₂", "length_ang": 2.319, "bond_order": 0.32, "charge": -0.76, "hydrogen_bonds_accepted": 0, "angle_from_the_leaving_atom": 85}, {"atoms": "Hf6–O7", "group": "OH", "length_ang": 2.059, "bond_order": 0.74, "charge": -0.92, "hydrogen_bonds_accepted": 0, "angle_from_the_leaving_atom": 168}, {"atoms": "Hf6–O8", "group": "OH", "length_ang": 2.054, "bond_order": 0.75, "charge": -0.94, "hydrogen_bonds_accepted": 0, "angle_from_the_leaving_atom": 88}, {"atoms": "Hf6–O9", "group": "OH", "length_ang": 2.121, "bond_order": 0.58, "charge": -0.87, "hydrogen_bonds_accepted": 1, "angle_from_the_leaving_atom": 79}, {"atoms": "Hf6–O13", "group": "OH", "length_ang": 2.033, "bond_order": 0.8, "charge": -0.89, "hydrogen_bonds_accepted": 0, "angle_from_the_leaving_atom": 96}]}, {"point": "saddle 1", "what": "Between the two ends of its descents, Hf6–F10 forms.", "unstable_mode_per_cm": "89i", "that_mode_mostly_changes": ["Hf6–F10"], "free_energy_at_25_C_kJ_per_mol": {"ωB97M-V": -54.7, "PBE0-D3(BJ)": -29.2, "r²SCAN-D4": -52.0, "LC-ωPBE-D3(BJ)": -43.0, "ωB97M-V in C-PCM": -101.7}, "energy_without_thermal_terms_by_ωB97M-V_kJ_per_mol": -148.8, "centre": "Hf6", "centre's_charge": 1.76, "centre's_neighbours": [{"atoms": "Hf6–O5", "group": "OH(Y), which leaves", "length_ang": 2.121, "bond_order": 0.56, "charge": -0.83, "hydrogen_bonds_accepted": 0}, {"atoms": "Hf6–O7", "group": "OH", "length_ang": 2.047, "bond_order": 0.77, "charge": -0.91, "hydrogen_bonds_accepted": 0, "angle_from_the_leaving_atom": 87}, {"atoms": "Hf6–O8", "group": "OH", "length_ang": 2.142, "bond_order": 0.53, "charge": -0.86, "hydrogen_bonds_accepted": 2, "angle_from_the_leaving_atom": 80}, {"atoms": "Hf6–O9", "group": "OH", "length_ang": 2.026, "bond_order": 0.79, "charge": -0.92, "hydrogen_bonds_accepted": 0, "angle_from_the_leaving_atom": 135}, {"atoms": "Hf6–F10", "group": "F", "length_ang": 3.043, "bond_order": 0.08, "charge": -0.71, "hydrogen_bonds_accepted": 3, "angle_from_the_leaving_atom": 75}, {"atoms": "Hf6–O13", "group": "OH", "length_ang": 2.015, "bond_order": 0.84, "charge": -0.88, "hydrogen_bonds_accepted": 0, "angle_from_the_leaving_atom": 117}]}, {"point": "intermediate 1", "what": "an intermediate with the bond whole, and a new group other than water on the metal", "molecules": "HfYH₁₃O₁₀F⁻", "free_energy_at_25_C_kJ_per_mol": {"ωB97M-V": -114.0, "PBE0-D3(BJ)": -80.1, "r²SCAN-D4": -104.3, "LC-ωPBE-D3(BJ)": -101.3, "ωB97M-V in C-PCM": -169.4}, "energy_without_thermal_terms_by_ωB97M-V_kJ_per_mol": -204.8, "centre": "Hf6", "centre's_charge": 1.72, "centre's_neighbours": [{"atoms": "Hf6–O5", "group": "OH(Y), which leaves", "length_ang": 2.152, "bond_order": 0.51, "charge": -0.84, "hydrogen_bonds_accepted": 0}, {"atoms": "Hf6–O7", "group": "OH", "length_ang": 2.172, "bond_order": 0.51, "charge": -0.87, "hydrogen_bonds_accepted": 2, "angle_from_the_leaving_atom": 79}, {"atoms": "Hf6–O8", "group": "OH", "length_ang": 2.145, "bond_order": 0.53, "charge": -0.87, "hydrogen_bonds_accepted": 2, "angle_from_the_leaving_atom": 84}, {"atoms": "Hf6–O9", "group": "OH", "length_ang": 2.077, "bond_order": 0.71, "charge": -0.93, "hydrogen_bonds_accepted": 0, "angle_from_the_leaving_atom": 93}, {"atoms": "Hf6–F10", "group": "F", "length_ang": 2.037, "bond_order": 0.61, "charge": -0.62, "hydrogen_bonds_accepted": 0, "angle_from_the_leaving_atom": 96}, {"atoms": "Hf6–O13", "group": "OH", "length_ang": 2.061, "bond_order": 0.73, "charge": -0.92, "hydrogen_bonds_accepted": 0, "angle_from_the_leaving_atom": 167}]}, {"point": "saddle 2", "what": "Between the two ends of its descents, Hf6–O5 breaks.", "unstable_mode_per_cm": "78i", "that_mode_mostly_changes": ["O5–Hf6"], "free_energy_at_25_C_kJ_per_mol": {"ωB97M-V": -61.2, "PBE0-D3(BJ)": -37.9, "r²SCAN-D4": -58.2, "LC-ωPBE-D3(BJ)": -50.9, "ωB97M-V in C-PCM": -119.3}, "energy_without_thermal_terms_by_ωB97M-V_kJ_per_mol": -135.3, "centre": "Hf6", "centre's_charge": 1.79, "centre's_neighbours": [{"atoms": "Hf6–O5", "group": "OH(Y), which leaves", "length_ang": 3.195, "bond_order": 0.07, "charge": -0.9, "hydrogen_bonds_accepted": 1}, {"atoms": "Hf6–O7", "group": "OH", "length_ang": 2.017, "bond_order": 0.8, "charge": -0.94, "hydrogen_bonds_accepted": 0, "angle_from_the_leaving_atom": 56}, {"atoms": "Hf6–O8", "group": "OH", "length_ang": 2.089, "bond_order": 0.62, "charge": -0.88, "hydrogen_bonds_accepted": 1, "angle_from_the_leaving_atom": 77}, {"atoms": "Hf6–O9", "group": "OH", "length_ang": 2.019, "bond_order": 0.83, "charge": -0.88, "hydrogen_bonds_accepted": 0, "angle_from_the_leaving_atom": 166}, {"atoms": "Hf6–F10", "group": "F", "length_ang": 2.037, "bond_order": 0.6, "charge": -0.62, "hydrogen_bonds_accepted": 0, "angle_from_the_leaving_atom": 86}, {"atoms": "Hf6–O13", "group": "OH", "length_ang": 2.09, "bond_order": 0.62, "charge": -0.88, "hydrogen_bonds_accepted": 1, "angle_from_the_leaving_atom": 92}]}, {"point": "the products' complex", "molecules": "HfH₆O₅F⁻ + YH₇O₅", "free_energy_at_25_C_kJ_per_mol": {"ωB97M-V": -88.2, "PBE0-D3(BJ)": -66.4, "r²SCAN-D4": -85.7, "LC-ωPBE-D3(BJ)": -81.8, "ωB97M-V in C-PCM": -146.6}, "energy_without_thermal_terms_by_ωB97M-V_kJ_per_mol": -159.2, "centre": "Hf6", "centre's_charge": 1.71, "centre's_neighbours": [{"atoms": "Hf6–O5", "group": "OH(Y), which leaves", "length_ang": 6.778, "bond_order": 0, "charge": -0.98, "hydrogen_bonds_accepted": 0}, {"atoms": "Hf6–O7", "group": "OH", "length_ang": 2.061, "bond_order": 0.73, "charge": -0.93, "hydrogen_bonds_accepted": 0}, {"atoms": "Hf6–O8", "group": "OH₂", "length_ang": 2.275, "bond_order": 0.36, "charge": -0.74, "hydrogen_bonds_accepted": 0}, {"atoms": "Hf6–O9", "group": "OH", "length_ang": 2.039, "bond_order": 0.77, "charge": -0.91, "hydrogen_bonds_accepted": 0}, {"atoms": "Hf6–F10", "group": "F", "length_ang": 2.048, "bond_order": 0.58, "charge": -0.64, "hydrogen_bonds_accepted": 0}, {"atoms": "Hf6–O11", "group": "OH", "length_ang": 2.102, "bond_order": 0.61, "charge": -0.88, "hydrogen_bonds_accepted": 1}, {"atoms": "Hf6–O13", "group": "OH", "length_ang": 2.113, "bond_order": 0.6, "charge": -0.86, "hydrogen_bonds_accepted": 1}]}], "barrier": {"at_25_C_kJ_per_mol": {"ωB97M-V": 52.8, "PBE0-D3(BJ)": 42.2, "r²SCAN-D4": 46.1, "LC-ωPBE-D3(BJ)": 50.4, "ωB97M-V in C-PCM": 50.1}, "range_over_the_methods_kJ_per_mol": 10.6, "that_range_as_percent_of_ωB97M-V's_barrier": 20, "by_ωB97M-V_it_runs": "from intermediate 1 to saddle 2", "its_parts_by_ωB97M-V_kJ_per_mol": {"energy_in_a_vacuum": 90.4, "the_continuum": -20.8, "zero_point_energy": -11.2, "thermal_enthalpy": 3.3, "minus_T_times_entropy": -8.8}, "the_same_rise_by_the_structures'_B3LYP-D4_kJ_per_mol": 37.5}, "rates": [{"celsius": 25, "barrier_by_ωB97M-V_kJ_per_mol": 52.8, "log10_of_the_rate_per_second_with_1_mol_per_L_of_etchant": {"ωB97M-V": 3.5, "PBE0-D3(BJ)": 5.4, "r²SCAN-D4": 4.7, "LC-ωPBE-D3(BJ)": 4.0, "ωB97M-V in C-PCM": 4.0}}, {"celsius": 80, "barrier_by_ωB97M-V_kJ_per_mol": 51.9, "log10_of_the_rate_per_second_with_1_mol_per_L_of_etchant": {"ωB97M-V": 5.2, "PBE0-D3(BJ)": 6.8, "r²SCAN-D4": 6.2, "LC-ωPBE-D3(BJ)": 5.6, "ωB97M-V in C-PCM": 5.6}}], "net_reaction": {"about": "That bond's reaction with the neutral reagent, between separate molecules in the continuum with no explicit water, each at 1 mol/L but for water, which is pure. Against eight measured equilibria, ωB97M-V's net reactions are 28 kJ/mol (109%) too favourable for the four in which HF replaces a borate's OH, and 6 (47%) off on average for the rest. Against the NBS tables (Wagman et al., J. Phys. Chem. Ref. Data 11, Suppl. 2, 1982), ωB97M-V in SMD hydrates a lone HF 14 kJ/mol (43%) too weakly, and a water 4 kJ/mol (16%) too strongly, which by itself makes the side with HF too high.", "smiles": "F + [OH][Y]([OH])(<-[OH2])[O][Hf]([OH])([OH])[OH] >> [OH][Hf]([OH])([OH])[F] + [OH][Y]([OH])([OH])<-[OH2]", "free_energy_at_25_C_kJ_per_mol": {"ωB97M-V": -44.1, "PBE0-D3(BJ)": -38.6, "r²SCAN-D4": -41.5, "LC-ωPBE-D3(BJ)": -46.3, "CCSD(T)": -34.5, "ωB97M-V in C-PCM": -32.1}, "energy_without_thermal_terms_by_ωB97M-V_kJ_per_mol": -17.7}, "other_saddles_or_held_points": {"about": "These are the structures' own B3LYP-D4 energies, with no thermal terms, above the reactants' complex. None is on the paths above.", "list": [{"between": ["the products' complex", "an intermediate with the bond whole, and a new group other than water on the metal"], "is_a_saddle": true, "energy_kJ_per_mol": 31.1, "changing_bonds_ang": ["O–Hf 2.84"]}, {"between": ["intermediate 1", "an intermediate with the bond whole, and a new group other than water on the metal"], "is_a_saddle": true, "energy_kJ_per_mol": 50.9, "changing_bonds_ang": ["O–H 1.18", "O–H 1.24", "O–H 1.19", "O–H 1.25"]}]}, "starts_in_the_search": 10233, "series": ["Hf(OH)₃ bound to a metal through O, in which what changes is the group that leaves", "Hf(OH)₃–OY(OH)₂(H₂O) with each etchant"], "structures_ang": {"the separate cluster": ["O -1.178 2.904 -1.616", "Y -1.420 0.974 -0.730", "O -3.422 0.674 -0.019", "O -0.584 -0.833 -1.986", "O -0.055 0.653 0.905", "Hf 1.293 -0.654 1.271", "O 3.060 0.220 1.667", "O 1.362 -1.719 -0.466", "O 0.798 -1.806 2.838", "H -0.500 3.577 -1.472", "H -4.182 1.254 -0.157", "H 0.195 -1.253 -1.506", "H -0.315 -0.702 -2.908", "H 3.261 1.152 1.500", "H 1.769 -2.592 -0.559", "H -0.083 -1.849 3.236"], "the reactants' complex": ["O 1.071 3.986 -0.417", "Y 0.424 1.954 -0.303", "O -0.563 1.154 -2.078", "O -0.203 -1.319 -1.199", "O 0.451 0.340 1.290", "Hf -0.552 -1.602 1.076", "O -1.692 -3.228 0.535", "O 1.310 -2.463 0.960", "O -2.194 -0.286 0.818", "F 2.367 -1.436 -1.389", "O -1.733 2.217 0.643", "O 2.503 1.007 -0.895", "O -0.720 -1.960 3.070", "H 1.540 4.596 0.166", "H -0.218 1.270 -2.974", "H 0.780 -1.414 -1.372", "H -0.436 -0.427 -1.606", "H -1.905 -3.416 -0.389", "H 1.882 -2.193 0.214", "H -2.998 -0.632 0.406", "H -2.044 1.240 0.724", "H -2.398 2.680 0.112", "H 3.034 1.443 -1.578", "H 2.495 0.006 -1.116", "H 1.312 0.237 1.720", "H -1.514 -1.757 3.582"], "saddle 1": ["O -0.228 2.926 -2.495", "Y 0.262 1.830 -0.697", "O 1.271 3.398 0.387", "O 2.188 0.616 -1.403", "O 0.504 0.296 1.088", "Hf -0.196 -1.685 1.379", "O 1.669 -2.134 2.094", "O -1.966 -0.764 0.599", "O -0.344 -3.340 0.219", "F 1.265 -1.728 -1.290", "O -0.767 -0.176 -1.797", "O -1.909 1.824 0.314", "O -1.168 -2.080 3.100", "H -0.696 2.681 -3.302", "H 1.482 4.310 0.151", "H 2.539 0.792 -2.289", "H 1.929 -0.368 -1.384", "H 2.280 -1.537 2.546", "H -1.402 -0.463 -1.098", "H 0.181 -3.210 -0.594", "H -2.786 -1.278 0.609", "H -0.042 -0.856 -1.728", "H -2.090 0.843 0.486", "H -2.644 2.149 -0.228", "H 1.370 0.451 1.494", "H -0.704 -2.497 3.840"], "intermediate 1": ["O 0.849 2.226 0.655", "Y -0.659 1.545 -1.076", "O -1.793 -0.333 -2.030", "O -2.285 2.960 -0.795", "O 0.975 -0.138 -1.089", "Hf 1.188 -1.717 0.357", "O -0.905 -1.943 -0.180", "O 0.905 -0.143 1.787", "O 3.244 -1.456 0.478", "F 1.656 -3.166 -0.996", "O 0.216 2.500 -2.804", "O -1.629 0.396 0.961", "O 0.961 -3.107 1.862", "H 0.981 1.386 1.203", "H -2.762 -0.307 -2.042", "H -1.322 -2.791 0.027", "H -2.980 2.972 -0.125", "H -1.534 -1.088 -1.406", "H 0.542 2.908 1.271", "H 3.579 -0.756 1.054", "H -0.060 3.318 -3.236", "H 1.162 -0.294 2.707", "H -0.825 0.336 1.533", "H -1.655 -0.535 0.623", "H 1.833 0.249 -1.316", "H 0.318 -3.022 2.577"], "saddle 2": ["O 0.609 1.810 -0.047", "Y -1.180 0.718 -1.250", "O -0.774 1.952 -3.005", "O -1.586 -0.061 1.011", "O 0.126 -1.015 -1.610", "Hf 1.914 -1.795 0.921", "O 0.444 -2.966 0.188", "O 2.544 0.144 0.463", "O 2.936 -2.751 2.375", "F 3.306 -2.400 -0.438", "O -2.359 2.667 -0.266", "O -3.096 -0.133 -1.855", "O 0.590 -0.849 2.233", "H 1.380 1.192 0.177", "H -0.060 2.591 -3.120", "H -0.765 -0.376 1.510", "H -2.240 -0.771 1.097", "H 0.114 -2.448 -0.591", "H 3.235 0.226 -0.211", "H 2.628 -2.695 3.291", "H -2.854 3.229 -0.883", "H -2.975 2.478 0.459", "H -3.990 0.161 -1.641", "H 0.403 2.297 0.764", "H 0.745 -1.093 -2.348", "H 0.902 -0.112 2.777"], "the products' complex": ["O 0.579 -2.053 -1.010", "Y 0.028 -2.352 1.100", "O -1.500 -3.818 0.915", "O 1.460 -0.506 1.612", "O 1.517 -3.488 2.207", "Hf -0.199 2.220 -1.022", "O 1.357 3.181 -1.970", "O 0.822 0.332 -1.776", "O -1.071 3.894 -0.250", "F -1.250 2.243 -2.779", "O 0.900 1.848 0.731", "O -1.524 -0.659 1.697", "O -1.701 0.906 -0.326", "H 0.185 -2.602 -1.703", "H -2.256 -4.412 0.901", "H 1.261 0.433 1.268", "H 2.415 -0.638 1.522", "H 1.454 3.287 -2.925", "H 0.707 -0.662 -1.467", "H -0.695 4.777 -0.363", "H 1.718 0.425 -2.128", "H 0.820 2.469 1.468", "H -1.634 -0.011 0.906", "H -2.415 -0.962 1.926", "H 1.405 -4.429 2.397", "H -2.383 0.580 -0.930"]}, "run_times": ["search by a learned potential (OrbMol-v2) plus a model of solvation (26 atoms): 846 s on 32 vCPUs (AMD EPYC).", "convergence of saddles, with the descents to their ends, by B3LYP-D4 in C-PCM water, in PySCF, 9 runs (26 atoms): 411 to 2,301 s each on 16 vCPUs (AMD EPYC, Intel Xeon).", "relaxation of the lowest candidates by B3LYP-D4 in C-PCM water, in PySCF, 6 runs (26 atoms): 359 to 694 s each on 16 vCPUs (AMD EPYC, Intel Xeon).", "search by a learned potential (OrbMol-v2) plus a model of solvation, 5 runs (10 to 26 atoms): 97 to 1,093 s each on 16 vCPUs (AMD EPYC, Intel Xeon).", "vibrations by B3LYP-D4 in C-PCM water, in PySCF, 6 runs (26 atoms): 560 to 867 s each on 32 vCPUs (AMD EPYC, Intel Xeon).", "def2-TZVPD single points in PySCF, in four functionals in SMD water, and in ωB97M-V also in C-PCM and a vacuum, 12 runs (26 atoms): 605 to 1,123 s each on 8 vCPUs (AMD EPYC, Intel Xeon).", "relaxation of the lowest candidates by B3LYP-D4 in C-PCM water, in PySCF (16 atoms): 444 s on 8 vCPUs (AMD EPYC).", "vibrations by B3LYP-D4 in C-PCM water, in PySCF (16 atoms): 300 s on 16 vCPUs (AMD EPYC).", "relaxation of the lowest candidates by B3LYP-D4 in C-PCM water, in PySCF, 4 runs (2 to 10 atoms): 12 to 149 s each on 4 vCPUs (AMD EPYC, Intel Xeon).", "vibrations by B3LYP-D4 in C-PCM water, in PySCF, 4 runs (2 to 10 atoms): 7 to 194 s each on 4 vCPUs (AMD EPYC, Intel Xeon).", "search by a learned potential (OrbMol-v2) plus a model of solvation, 3 runs (2 to 10 atoms): 11 to 288 s each on 4 vCPUs (AMD EPYC).", "def2-TZVPD single points in PySCF, in four functionals in SMD water, and in ωB97M-V also in C-PCM and a vacuum, 5 runs (2 to 16 atoms): 11 to 366 s each on 4 vCPUs (AMD EPYC, Intel Xeon)."]}